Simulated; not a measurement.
{"formula": "Nb5Ga3B", "space_group": "P6_3/mcm", "property": "relaxed structure and formation energy", "method": {"name": "r²SCAN", "program": "dft", "known_error": "On alloys and other crystals with few anions or none in our tests, it missed measured formation enthalpies by 0.05 eV per atom and volumes by 1.5% on average. Its competing phases and elements may have used any of our builds. Put on one zero, their energies agreed within 0.13 meV per atom in nine of ten, but about one magnetic run in fifty ended in another state."}, "notes": ["A learned potential took the relaxation's first steps, and DFT finished it. No distortion of lower symmetry was looked for, except any that an order of spins or orbitals brings, so the crystal may be unstable against one.", "The hull is built from a list of measured and predicted phases of these elements, in the same method. Most of those were relaxed by a learned potential and then loosely by DFT, which in a few left the potential's cell as it was.", "In our tests the cohesive energies of 22 transition metals missed by 0.4 eV per atom on average, and a compound carries its elements' errors in proportion.", "The states at the Fermi level are averaged over about 0.1 eV.", "A label such as Nb1 counts that element's sites, in the structure's order.", "Our list of phases has no other structure of this formula, so none was compared."], "values": {"formation_energy_eV_per_atom": -0.551, "energy_above_hull_meV_per_atom": 0, "cohesive_energy_eV_per_atom": 5.76, "band_gap_eV": 0.0, "states_at_fermi_level_per_eV_per_atom": 0.31, "unenhanced_sommerfeld_coefficient_mJ_per_K2_per_mol_of_atoms": 0.72, "density_g_per_cm3": 8.12, "volume_Å3_per_atom": 15.55, "magnetic_order": "none", "dimensions_of_bonding": 3, "is_polar": false, "nearest_neighbours_Å": {"Nb–B": 2.31, "Nb–Nb": 2.66, "Nb–Ga": 2.72}, "neighbours": {"Nb1": "8 Nb (2 at 2.66 and 6 at 3.29 Å) and 6 Ga at 2.73 Å", "Nb2": "2 B at 2.31 Å (70° apart), 5 Ga (2 at 2.72, 1 at 2.78 and 2 at 2.93 Å) and 10 Nb (6 at 3.27 and 4 at 3.29 Å)", "Ga": "9 Nb at 2.72 to 2.93 Å and 2 Ga at 3.08 Å", "B": "6 Nb at 2.31 Å [BNb₆ octahedron]"}, "lowest_mixture_of_other_formulas": [{"formula": "Nb3Ga2", "space_group": "P4/mbm", "share_of_atoms": 0.694, "formation_energy_eV_per_atom": -0.449, "structure_is_from": "the Materials Project"}, {"formula": "NbB", "space_group": "Cmcm", "share_of_atoms": 0.222, "formation_energy_eV_per_atom": -0.851, "structure_is_from": "the Materials Project"}, {"formula": "NbGa2", "space_group": "Pnma", "share_of_atoms": 0.083, "formation_energy_eV_per_atom": -0.378, "structure_is_by_analogy": true}], "energy_above_that_mixture_meV_per_atom": -18}, "structure": {"cell": {"a": 7.787, "c": 5.329}, "sites": [["Nb", "4d", "1/3", "2/3", 0], ["Nb", "6g", 0.2427, 0, 0.25], ["Ga", "6g", 0.5994, 0, 0.25], ["B", "2b", 0, 0, 0]], "relaxed_in": "r²SCAN", "before_relaxation": {"source": "a guess, made by putting other elements into another crystal's structure, and relaxing or resizing it with learned potentials", "space_group": "P6_3/mcm", "cell": {"a": 7.791, "c": 5.302}, "sites": [["Nb", "4d", "1/3", "2/3", 0], ["Nb", "6g", 0.2454, 0, 0.25], ["Ga", "6g", 0.6011, 0, 0.25], ["B", "2b", 0, 0, 0]]}}, "notes_on_the_results": {"notes": ["The formation energy is relative to bcc Nb, α-Ga and α-rhombohedral B.", "The relaxed crystal is itself among the listed phases, one built by analogy with a form of Ta₅Ga₃B.", "No lower state came from starting with parallel or opposed spins."]}, "run_times": {"relaxation_and_ground_state": ["The learned potential PET-MAD, first guess at the structure, which DFT may not use (18 atoms): 12 s on 4 vCPUs (AMD EPYC).", "r²SCAN single point, 9 runs (18 atoms): from 17 s (175 k-points, light settings) to 63 s (175 k-points, spin-polarised, light settings) on 4 vCPUs (Intel Xeon), summing to 5.3 min.", "r²SCAN single point, 4 runs: from 6 s (18 atoms, 490 k-points) to 49 s (36 atoms, 100 k-points, spin-polarised, light settings) on 16 vCPUs, summing to 88 s.", "r²SCAN relaxation (18 atoms, 175 k-points, 5 steps): 7 s on 16 vCPUs (AMD EPYC).", "r²SCAN single point with band energies (18 atoms, 200 k-points, bands at 104 k-points): 11 s on 16 vCPUs (AMD EPYC).", "Together these used 50 vCPU-minutes."]}}